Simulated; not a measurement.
{"material": "monolayer PtSe₂ on Sb(0001)", "family": "contacts to monolayer semiconductors", "design": {"channel": "PtSe2", "contact": "Sb", "face": null}, "system": "monolayer PtSe₂ on Sb(0001)", "channel": "PtSe₂", "contact": "Sb", "contact_structure": "arsenic type", "contact_face": "(0001)", "method": "One unstrained sheet on a slab of the contact, relaxed in r²SCAN+rVV10 by our DFT code, with 0.1 eV of Gaussian smearing, from a structure that the learned potential PET-MAD had chosen and relaxed. The free sheet's HSE06 band edges, with spin–orbit shifts from r²SCAN in VASP, are placed by the electrostatic potential at the sheet's innermost atoms. The values are the cells' weighted mean.", "check_against_measurements": {"summary": "Against published spectra of 18 monolayers on clean conductors (such as those of Bruix et al.), hole barriers were 0.20 eV off (root mean square, and 0.64 at worst), and the change from one channel to another 0.13 eV off, while three monolayer transistors' electron barriers (Xing et al. and Liu et al.) were 0.16 to 0.63 eV under the calculated ones. The change from one contact to another is much less sure: in those spectra it was 0.23 eV off, no better than predicting no change (0.20), and in devices, mostly of thicker flakes that were calculated as one sheet, it was 0.34 eV off against 0.42, a gain that rests on one laboratory's series, with only 5 of 14 large calculated changes measured at half their size or more. One more measured contact gave no result, as its relaxation didn't settle. A later comparison, with one spectrum each of MoSSe, WSSe, PtTe₂, phosphorene, arsenene and PbI₂ (such as that of Sakano et al.), was worse: their hole barriers were 0.38 eV off (0.73 for phosphorene), and a change of channel 0.41 eV, against 0.73 for predicting none. Beyond those, only the dichalcogenides of Mo and W, PtSe₂, InSe and GaSe were compared. The other properties, the metallic compounds and most of the other contacts weren't.", "properties": {"electron barrier": {"bar": "missed, with an error of 0.23 eV in a change of contact in spectra, against 0.20 for predicting no change, though it met the bar in devices and, over all the spectra, for a change of channel", "least_change_taken_as_resolved": "0.45 eV"}, "hole barrier": {"bar": "missed, with an error of 0.23 eV in a change of contact in spectra, against 0.20 for predicting no change, though it met the bar in devices and, over all the spectra, for a change of channel", "least_change_taken_as_resolved": "0.45 eV"}}, "failed": {"a barrier's change between two contacts, against spectra": "an error in a change of 0.23 eV, against a bar of 0.40 and 0.20 for predicting no change, though it beat that against devices"}}, "limits": "This is an ideal, clean and static contact to an undoped sheet, unlike a metal that is evaporated straight onto one. The free sheet's edges are moved rigidly, which leaves out the contact's screening of the gap and the mixing of their states. Barriers read from transistors can be far lower. Only pure Fe, Co and Ni have spin, and no charge density wave is looked for, though a contact's free top layer can relax into one. The sheet can shift one thin slab's work function by up to about 0.3 eV.", "definitions": "The electron barrier is the sheet's conduction edge less the Fermi level, and the hole barrier the Fermi level less its valence edge. The spacing is between the two facing planes of atoms. The work of separation parts the two without letting either relax.", "free_sheet": {"structure": "1T", "lattice_A": [3.684, 3.684], "ionisation_energy_eV": 5.874, "electron_affinity_eV": 4.133}, "values": {"electron_barrier_eV": 0.414, "hole_barrier_eV": 1.327, "work_function_of_slab_underside_eV": 4.151, "vacuum_level_change_on_adding_sheet_eV": 0.385, "rigid_work_of_separation_J_per_m2": 0.282, "spacing_between_outer_planes_A": 3.228}, "cells": [{"contact_thickness": "6 planes", "contact_strains": [-0.0169, -0.0169], "area_A2": 47.03, "weight": 0.5, "values": {"electron_barrier_eV": 0.411, "hole_barrier_eV": 1.33, "work_function_of_slab_underside_eV": 4.155, "vacuum_level_change_on_adding_sheet_eV": 0.379, "rigid_work_of_separation_J_per_m2": 0.279, "spacing_between_outer_planes_A": 3.23}, "largest_force_eV_per_A": 0.003, "structure_from_learned_potential": {"cell_A": [[7.369, 0.0, 0.0], [-3.684, 6.382, 0.0], [0.0, 0.0, 29.261]], "symbols": ["Pt", "Se", "Se", "Pt", "Se", "Se", "Pt", "Se", "Se", "Pt", "Se", "Se", "Sb", "Sb", "Sb", "Sb", "Sb", "Sb", "Sb", "Sb", "Sb", "Sb", "Sb", "Sb", "Sb", "Sb", "Sb", "Sb", "Sb", "Sb"], "positions_A": [[3.122, 3.179, 20.923], [3.103, 5.302, 22.262], [4.954, 4.252, 19.58], [1.273, 6.378, 20.918], [1.287, 8.503, 22.261], [3.105, 7.469, 19.6], [6.801, 3.199, 20.922], [6.792, 5.331, 22.261], [8.666, 4.245, 19.598], [4.945, 6.376, 20.922], [4.954, 8.506, 22.26], [6.779, 7.421, 19.6], [0.021, -0.055, 16.477], [3.713, 2.173, 16.475], [-0.056, 4.259, 16.481], [1.224, 2.125, 14.97], [4.914, 4.252, 14.851], [1.226, 6.379, 14.961], [2.456, 4.254, 12.515], [-1.228, 6.382, 12.515], [6.141, 2.127, 12.515], [3.684, 6.382, 10.974], [3.684, 2.127, 10.974], [0.0, 4.254, 10.974], [1.228, 2.127, 8.538], [4.913, 4.254, 8.538], [1.228, 6.382, 8.538], [2.456, 4.254, 7.0], [-1.228, 6.382, 7.0], [6.141, 2.127, 7.0]]}, "structure_after_dft": {"cell_A": [[7.369, 0.0, 0.0], [-3.684, 6.382, 0.0], [0.0, 0.0, 29.261]], "symbols": ["Pt", "Se", "Se", "Pt", "Se", "Se", "Pt", "Se", "Se", "Pt", "Se", "Se", "Sb", "Sb", "Sb", "Sb", "Sb", "Sb", "Sb", "Sb", "Sb", "Sb", "Sb", "Sb", "Sb", "Sb", "Sb", "Sb", "Sb", "Sb"], "positions_A": [[3.111, 3.179, 20.946], [3.093, 5.303, 22.275], [4.946, 4.25, 19.61], [1.263, 6.377, 20.939], [1.277, 8.499, 22.275], [3.1, 7.463, 19.622], [6.791, 3.196, 20.947], [6.787, 5.329, 22.275], [8.652, 4.243, 19.621], [4.938, 6.374, 20.947], [4.946, 8.504, 22.275], [6.773, 7.425, 19.622], [0.032, -0.063, 16.388], [3.723, 2.186, 16.388], [-0.068, 4.258, 16.391], [1.228, 2.127, 14.895], [4.915, 4.254, 14.748], [1.228, 6.381, 14.889], [2.456, 4.254, 12.49], [-1.228, 6.382, 12.49], [6.141, 2.127, 12.49], [3.684, 6.382, 10.958], [3.684, 2.127, 10.958], [0.0, 4.254, 10.958], [1.228, 2.127, 8.605], [4.913, 4.254, 8.605], [1.228, 6.382, 8.605], [2.456, 4.254, 7.062], [-1.228, 6.382, 7.062], [6.141, 2.127, 7.062]]}}, {"contact_thickness": "8 planes", "contact_strains": [-0.0169, -0.0169], "area_A2": 47.03, "weight": 0.5, "values": {"electron_barrier_eV": 0.416, "hole_barrier_eV": 1.325, "work_function_of_slab_underside_eV": 4.148, "vacuum_level_change_on_adding_sheet_eV": 0.391, "rigid_work_of_separation_J_per_m2": 0.285, "spacing_between_outer_planes_A": 3.226}, "largest_force_eV_per_A": 0.015, "structure_from_learned_potential": {"cell_A": [[7.369, 0.0, 0.0], [-3.684, 6.382, 0.0], [0.0, 0.0, 33.245]], "symbols": ["Pt", "Se", "Se", "Pt", "Se", "Se", "Pt", "Se", "Se", "Pt", "Se", "Se", "Sb", "Sb", "Sb", "Sb", "Sb", "Sb", "Sb", "Sb", "Sb", "Sb", "Sb", "Sb", "Sb", "Sb", "Sb", "Sb", "Sb", "Sb", "Sb", "Sb", "Sb", "Sb", "Sb", "Sb"], "positions_A": [[3.063, 3.176, 24.906], [3.044, 5.299, 26.245], [4.896, 4.248, 23.563], [1.212, 6.374, 24.902], [1.228, 8.5, 26.244], [3.046, 7.464, 23.583], [6.743, 3.194, 24.906], [6.733, 5.326, 26.244], [8.608, 4.242, 23.583], [4.886, 6.372, 24.906], [4.897, 8.502, 26.244], [6.72, 7.418, 23.582], [0.022, -0.051, 20.457], [3.712, 2.173, 20.46], [-0.062, 4.255, 20.457], [1.227, 2.125, 18.944], [4.908, 4.252, 18.829], [1.224, 6.379, 18.943], [2.456, 4.254, 16.515], [-1.228, 6.382, 16.515], [6.141, 2.127, 16.515], [3.684, 6.382, 14.974], [3.684, 2.127, 14.974], [0.0, 4.254, 14.974], [1.228, 2.127, 12.506], [4.913, 4.254, 12.506], [1.228, 6.382, 12.506], [2.456, 4.254, 10.967], [-1.228, 6.382, 10.967], [6.141, 2.127, 10.967], [3.684, 6.382, 8.54], [3.684, 2.127, 8.54], [0.0, 4.254, 8.54], [1.228, 2.127, 7.0], [4.913, 4.254, 7.0], [1.228, 6.382, 7.0]]}, "structure_after_dft": {"cell_A": [[7.369, 0.0, 0.0], [-3.684, 6.382, 0.0], [0.0, 0.0, 33.245]], "symbols": ["Pt", "Se", "Se", "Pt", "Se", "Se", "Pt", "Se", "Se", "Pt", "Se", "Se", "Sb", "Sb", "Sb", "Sb", "Sb", "Sb", "Sb", "Sb", "Sb", "Sb", "Sb", "Sb", "Sb", "Sb", "Sb", "Sb", "Sb", "Sb", "Sb", "Sb", "Sb", "Sb", "Sb", "Sb"], "positions_A": [[3.06, 3.176, 24.902], [3.04, 5.3, 26.229], [4.896, 4.246, 23.566], [1.211, 6.373, 24.892], [1.226, 8.494, 26.229], [3.049, 7.458, 23.575], [6.74, 3.191, 24.902], [6.736, 5.325, 26.229], [8.602, 4.238, 23.576], [4.886, 6.371, 24.902], [4.896, 8.5, 26.23], [6.721, 7.422, 23.575], [0.036, -0.068, 20.347], [3.727, 2.192, 20.348], [-0.078, 4.259, 20.346], [1.228, 2.128, 18.862], [4.912, 4.254, 18.695], [1.229, 6.382, 18.854], [2.456, 4.254, 16.43], [-1.228, 6.382, 16.43], [6.141, 2.127, 16.43], [3.684, 6.382, 14.896], [3.684, 2.127, 14.896], [0.0, 4.254, 14.896], [1.228, 2.127, 12.578], [4.913, 4.254, 12.578], [1.228, 6.382, 12.578], [2.456, 4.254, 11.044], [-1.228, 6.382, 11.044], [6.141, 2.127, 11.044], [3.684, 6.382, 8.674], [3.684, 2.127, 8.674], [0.0, 4.254, 8.674], [1.228, 2.127, 7.13], [4.913, 4.254, 7.13], [1.228, 6.382, 7.13]]}}], "run_times": ["starting structure from the learned potential PET-MAD, 2 runs (30 to 36 atoms): 19 to 27 s each on 16 vCPUs (AMD EPYC).", "r²SCAN+rVV10 relaxation in our DFT code, 2 runs (30 to 36 atoms): 154 to 246 s each on 16 vCPUs (AMD EPYC, Intel Xeon).", "r²SCAN+rVV10 single point in our DFT code, 2 runs (30 to 36 atoms): 64 to 102 s each on 16 vCPUs (AMD EPYC).", "r²SCAN+rVV10 single points on the whole and its two parts in our DFT code, 2 runs (30 to 36 atoms): 41 to 57 s each on 16 vCPUs (AMD EPYC)."]}